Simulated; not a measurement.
{"kind": "a ferroelectric domain wall's energy and its barrier to moving", "material": "ZrO₂", "phase": "the polar orthorhombic phase (Pca2₁), with its long axis a, its polar and spacer layers of oxygen stacked along b, and its polar axis c. Its non-polar parent is taken as the cubic fluorite", "condition": "a bulk crystal strained across its polar axis, by 0% along a and −3% along b, with c relaxed, as in a film", "wall": "180° wall on (010), with the tetragonal pattern kept and the polar layers in register", "domains": "B is A under the operation (−a,b,−c) about a cation's site of the cubic fluorite. The tetragonal pattern is the oxygen columns' alternating shift along a.", "route": "As the wall moves, each oxygen stays within its own tetrahedron of cations.", "method": "Plane-wave PAW DFT at 0 K, with no applied field and no zero-point energy, in our DFT code, whose builds are named with the runs below. The main method is r²SCAN+rVV10, on whose forces the structures were relaxed. The periodic cell has 132 sites and two walls, and is 54 Å long. Its first two vectors are the single domain's, and its third was free, under that domain's own stress, so that the energies are enthalpies. The two domains were joined at a plane and relaxed, from 1 start. The learned potential PET-MAD then relaxed 15 shaken or shifted copies of one wall, and DFT tried 2 of the other forms that it found. The step is a climbing elastic band of 7 images, on which one wall moves by 4.91 Å to its next like place, everywhere at once. PET-MAD relaxed 4 starting paths, and DFT 1 of them, with steps that the potential proposed. For those starts and steps, a rough term for long-range electric fields was added to the potential. All that was done again in r²SCAN and PBEsol, each from its own relaxed crystal. The values in LDA and HSE06 are single points on the main method's structures, stretched to each one's own lattice, which tend to agree better than separate relaxations would. At this wall the LDA can favour the form halfway through a step, where it usually has no point. So its barriers, which count from a band's ends, can lie far under its highest climbs, as they did by 21 to 69% in three alloys that are rich in Zr. Our DFT code's energies are on a 4×4×1 k-mesh through Γ, where the relaxations had it shifted, at a cutoff of 540 eV (510 in HSE06). Its search for lower electronic states was on for each of those points, which were closed shells, without spin. A real wall moves far more easily, by small nuclei and with the help of heat.", "numerical_checks": "In a few early wurtzites and PbTiO₃, VASP's wall energies and barriers on the same structures lay within 3% of these. In 19 walls a search three times as wide changed no energy by over 0.1%, and lowered no barrier by over 3.4 mJ/m² (7%). In short cells of 17 wurtzites and PbTiO₃ the RPA's wall energies lay 3 to 14% over r²SCAN's, and its barriers within 9%. In AgI, CuI and CuBr its energies were 25 to 290% higher, and its barriers up to 41%. In nine fluorites its energies lay within 3%, but for the Pbca wall's, which were about 10 mJ/m² (35 to 71%) lower, and its barriers were up to 54% higher. In longer cells GaN's values moved by under 1%, and the energy and barrier of PbTiO₃'s 90° wall by 1.5 and 11%.", "series": ["The 180° wall on (010), with the tetragonal pattern kept and the polar layers in register, moving so that each oxygen stays within its own tetrahedron of cations, in bulk ZrO₂ that is strained across its polar axis, changing the strain along b"], "lab_check": "No measured wall energy, barrier or binding energy was found for HfO₂ or ZrO₂, so these values are unchecked. Of the first twelve 180° walls calculated in Hf₀.₅Zr₀.₅O₂, the main method's lowest is the one that is locally Pbca, which is the one that has been imaged (PMC8814215). That is a weak test, since earlier calculations agree. A preprint's line scans find more La at two of HfO₂'s walls than in the domains (arXiv:2603.15041), and our mark, set beforehand, was that La paired with a vacancy binds by over 0.05 eV at more than half of the walls. It does so at four of the six that were calculated, one of them by only 0.07 eV, and the other two give no binding, since the vacancy hops. That too is weak, as it tests only a sign, and our rule for telling a hop was settled after those runs.", "wall_energy_mJ_per_m2": {"r²SCAN+rVV10": 420.9, "r²SCAN": 386.9, "PBEsol": 394.7, "LDA": 445.7, "HSE06": 375.7}, "barrier_to_one_step_mJ_per_m2": {"r²SCAN+rVV10": 16.3, "r²SCAN": 20.2, "PBEsol": 22.4, "HSE06": 17.5}, "frame": "The wall lies in the xy plane, with the domain A above it and B below, and a step moves it upwards, so that B grows. From the non-polar parent, A's cations are shifted against its anions towards +x, and B's towards −x, and at a 90° wall both towards +z as well. A row is a line of atoms along x.", "in_r²SCAN+rVV10": {"single_domain": {"lattice_Å": {"a": 5.271, "b": 4.909, "c": 5.136}, "tensile_stress_GPa": {"a": -3.7, "b": -10.0, "c": 0.0}, "change_of_polarisation_as_the_wall_passes_by_Berry_phases_µC_per_cm2": 120.8}, "expansion_across_the_wall_pm": 13, "offset_of_A's_cation_lattice_from_B's_along_x_and_y_pm": [6, 0], "rows_across_the_wall": {"columns": "element, height above the wall (Å), shift along x (Å) from the middle of its four cations in the cubic parent", "rows": ["O -7.4 0.596", "O -7.4 0.608", "O -4.9 0.005", "O -4.9 0.006", "O -2.4 0.398", "O -2.4 0.508", "O 0.0 0.000", "O 0.0 0.000", "O 2.5 -0.395", "O 2.5 -0.506", "O 4.9 -0.006", "O 4.9 -0.006", "O 7.4 -0.597", "O 7.4 -0.608"]}, "bonds_and_charges": {"about": "An ion's neighbours are the counter-ions within 1.27 times the mean of its three shortest bonds.", "in_a_domain": {"O": {"least_and_most_Bader_charge": [-1.35, -1.34]}, "Zr": {"ions_by_number_of_neighbours": {"7": 4}, "shortest_mean_longest_bond_Å": [2.013, 2.149, 2.222], "least_and_most_Bader_charge": [2.69, 2.69]}}, "within_2.9_Å_of_the_wall": {"O": {"least_and_most_Bader_charge": [-1.36, -1.32]}, "Zr": {"ions_by_number_of_neighbours": {"7": 4}, "shortest_mean_longest_bond_Å": [2.014, 2.167, 2.374], "least_and_most_Bader_charge": [2.69, 2.69]}}, "the_same_at_the_top_of_the_step": {"Zr": {"ions_by_number_of_neighbours": {"7": 4, "8": 2}, "shortest_mean_longest_bond_Å": [1.998, 2.189, 2.572], "least_and_most_Bader_charge": [2.68, 2.7]}, "O": {"least_and_most_Bader_charge": [-1.36, -1.32]}}}, "step": {"wall's_area_in_the_cell_Å2": 27.1, "images'_energies_meV": [0, 13, 27, 21, -1, 9, 28, 16, 0], "share_of_the_step's_dipole_by_formal_charges": [0.0, 0.1, 0.22, 0.34, 0.48, 0.59, 0.74, 0.88, 1.0], "furthest_move": "O, by 1.14 Å", "order": "The cell's 2 moving rows go together.", "field_that_would_tilt_every_image_below_the_start_to_first_order_MV_per_cm": 1.3}}, "in_r²SCAN": {"lattice_Å": {"a": 5.286, "b": 4.92, "c": 5.15}, "tensile_stress_GPa": {"a": -3.5, "b": -10.0, "c": 0.0}, "change_of_polarisation_as_the_wall_passes_by_Berry_phases_µC_per_cm2": 116.6}, "in_PBEsol": {"lattice_Å": {"a": 5.256, "b": 4.899, "c": 5.125}, "tensile_stress_GPa": {"a": -3.6, "b": -9.6, "c": 0.0}, "change_of_polarisation_as_the_wall_passes_by_Berry_phases_µC_per_cm2": 121.6}, "band_edges": {"about": "On the k-mesh, with the potentials lined up in the middles of the domains.", "r²SCAN+rVV10": {"gap_of_a_single_domain_eV": 4.335, "gap_of_the_cell_with_walls_eV": 4.252, "shifts_of_its_valence_and_conduction_edges_eV": [0.12, 0.04]}, "HSE06": {"gap_of_a_single_domain_eV": 5.452, "gap_of_the_cell_with_walls_eV": 5.356, "shifts_of_its_valence_and_conduction_edges_eV": [0.14, 0.04]}}, "structure_in_r²SCAN+rVV10": {"about": "The atoms within 5.5 Å of the plane where the domains were joined, in Å.", "cell": [[5.136, 0.0, 0.0], [0.0, 5.271, 0.0], [-0.002, 0.0, 54.26]], "atoms": ["O 1.261 1.223 -5.148", "O 3.829 1.412 -5.148", "O 1.262 3.844 -4.760", "O 3.830 4.062 -4.760", "Zr -0.038 2.483 -3.812", "Zr 2.530 0.152 -3.811", "O 1.696 1.852 -2.745", "O 4.264 0.783 -2.745", "O 1.805 4.531 -2.194", "O 4.373 3.376 -2.194", "Zr 0.065 -0.076 -1.184", "Zr 2.633 2.711 -1.184", "O 1.280 1.167 0.006", "O 3.848 1.468 0.006", "O 1.280 3.704 0.006", "O 3.848 4.203 0.006", "Zr -0.073 2.711 1.196", "Zr 2.495 -0.076 1.196", "O 0.868 1.850 2.756", "O 3.436 0.785 2.756", "O 0.757 4.530 2.207", "O 3.325 3.377 2.207", "Zr 0.031 0.151 3.823", "Zr 2.599 2.484 3.823", "O 1.299 1.223 5.160", "O 3.867 1.412 5.160", "O 1.299 3.844 4.773", "O 3.867 4.063 4.773"]}, "run_times": ["r²SCAN+rVV10 relaxation of the unit cell in our DFT code, with starts or steps proposed by the learned potential PET-MAD, and its Berry phases, 2 runs (12 atoms): 42 to 179 s each on 8 vCPUs (AMD EPYC, Intel Xeon).", "r²SCAN+rVV10 relaxations and elastic bands of a clean wall in our DFT code, with starts or steps proposed by the learned potential PET-MAD and a rough term for long-range fields (132 atoms): 3,668 s on 16 vCPUs (AMD EPYC).", "r²SCAN+rVV10 single points in our DFT code, with a search for lower electronic states (132 atoms): 529 s on 16 vCPUs (AMD EPYC).", "LDA relaxation of the unit cell in our DFT code, with starts or steps proposed by the learned potential PET-MAD, and its Berry phases, 2 runs (12 atoms): 42 to 48 s each on 8 vCPUs (AMD EPYC).", "LDA single points in our DFT code, with a search for lower electronic states (132 atoms): 190 s on 16 vCPUs (Intel Xeon).", "HSE06 relaxation of the unit cell in our DFT code, with starts or steps proposed by the learned potential PET-MAD, 2 runs (12 atoms): 51 to 54 s each on 8 vCPUs (AMD EPYC).", "HSE06 single points in our DFT code, with a search for lower electronic states (132 atoms): 100 s on one H100.", "r²SCAN relaxation of the unit cell in our DFT code, with starts or steps proposed by the learned potential PET-MAD, and its Berry phases, 2 runs (12 atoms): 49 to 162 s each on 8 vCPUs (AMD EPYC, Intel Xeon).", "r²SCAN relaxations and elastic bands of a clean wall in our DFT code, with starts or steps proposed by the learned potential PET-MAD and a rough term for long-range fields (132 atoms): 3,564 s on 16 vCPUs (Intel Xeon).", "r²SCAN single points in our DFT code, with a search for lower electronic states (132 atoms): 2,054 s on 16 vCPUs (Intel Xeon).", "PBEsol relaxation of the unit cell in our DFT code, with starts or steps proposed by the learned potential PET-MAD, and its Berry phases, 2 runs (12 atoms): 51 to 200 s each on 8 vCPUs (AMD EPYC, Intel Xeon).", "PBEsol relaxations and elastic bands of a clean wall in our DFT code, with starts or steps proposed by the learned potential PET-MAD and a rough term for long-range fields (132 atoms): 4,387 s on 16 vCPUs (Intel Xeon).", "PBEsol single points in our DFT code, with a search for lower electronic states (132 atoms): 227 s on 16 vCPUs (AMD EPYC)."]}